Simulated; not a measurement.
{"formula": "KCuO2", "space_group": "Cmcm", "property": "dielectric response", "method": {"name": "r²SCAN perturbation theory, at 0 K", "program": "dft", "known_error": "In our tests against measurements, in r²SCAN, electronic permittivities under 5, in transition metals' compounds, were typically 10% off (4 crystals), and static ones under 20 were 4% off (85, mostly measured at room temperature)."}, "notes": ["In our tests on crystals that have gaps under 1.5 eV and no Pb or Bi, the electronic permittivity was up to 40% off.", "Our six compounds of Cu had electronic permittivities 15 to 38% too high.", "The indices and the reflectance, at normal incidence, hold well below the gap and above the vibrations, and the polarisability is by Clausius and Mossotti's relation. A single permittivity is a mean over directions, and the single index and the reflectance follow from the mean electronic permittivity. The principal indices are listed lowest first, and the birefringence is their spread.", "Tensors have x along a and y in the plane of a and b, and a Born tensor is that of the atom at its site's listed position, with a row for each direction of the field.", "The listed frequencies are harmonic, at Γ and transverse, with each degenerate set given once. Stability away from Γ wasn't calculated.", "The remaining notes are on the crystal's structure and ground state.", "In our tests on oxides and fluorides of Cu or Ag that is beyond divalent, the gap in r²SCAN was typically 45 to 65% narrower than HSE06's, which may itself be too wide."], "caution": "Some of these results are doubtful; see the notes after them.", "values": {"static_permittivity": 6.06, "electronic_permittivity": 3.68, "ionic_permittivity": 2.38, "refractive_index": 1.92, "principal_refractive_indices": [1.498, 1.706, 2.425], "birefringence": 0.927, "reflectance_below_the_gap": 0.099, "electronic_polarisability_Å3_per_formula_unit": 7.78, "static_permittivity_tensor": [[4.01, 0, 0], [0, 4.7, 0], [0, 0, 9.47]], "electronic_permittivity_tensor": [[2.25, 0, 0], [0, 2.91, 0], [0, 0, 5.88]], "born_charges_e": [{"site": "K", "mean": 1.2, "tensor": [[1.16, 0, 0], [0, 1.43, 0], [0, 0, 1.0]]}, {"site": "Cu", "mean": 1.8, "tensor": [[0.26, 0, 0], [0, 0.82, 0], [0, 0, 4.3]]}, {"site": "O", "mean": -1.5, "tensor": [[-0.71, 0, 0], [0, -1.13, 0], [0, 0.04, -2.65]]}], "infrared_active_frequencies_cm-1": [109, 144, 182, 336, 483, 621, 621, 685], "permittivity_that_each_adds": [0.47, 0.47, 0.52, 0.12, 0.0, 0.72, 0.0, 0.08], "other_optical_frequencies_cm-1": [89, 136, 138, 150, 167, 194, 241, 273, 377, 518, 629, 632, 641], "highest_polar_longitudinal_frequency_cm-1": 727}, "structure": {"cell": {"a": 4.419, "b": 11.592, "c": 5.393}, "sites": [["K", "4c", 0, 0.1981, 0.25], ["Cu", "4c", 0, 0.4977, 0.25], ["O", "8f", 0, 0.3949, -0.0044]], "relaxed_in": "r²SCAN", "starting_structure": "a measured one from the Crystallography Open Database"}, "ground_state": {"method": "r²SCAN", "program": "dft", "energy_above_hull_meV_per_atom": 0, "magnetic_order": "none"}, "notes_on_the_results": {"notes": ["The k-mesh may be coarse for the vibrations. It wasn't refined further, since a small error in their forces would change the static permittivity by under 4%.", "Of the 2.38 that the ions add to the mean permittivity, 0.72 comes from the vibration at 621 cm⁻¹ (kinetic energy 68% O and 32% Cu), 0.52 from that at 182 cm⁻¹ (71% K and 20% Cu) and 0.47 from that at 109 cm⁻¹ (71% K and 21% Cu). The polar vibrations' mean frequency, weighted by what each adds and taken over inverse squares, is 171 cm⁻¹.", "The lowest optical vibration's kinetic energy is 64% O and 35% K, and the highest one's 67% O and 33% Cu.", "The structure's symmetry forbids piezoelectricity.", "The remaining notes are on the crystal's structure and ground state.", "Learned potentials relaxed some other structures of this formula and put them higher, and DFT didn't calculate them, so one may still be lower."]}, "run_times": {"this_property": ["r²SCAN DFPT Γ-point phonons, permittivity and Born charges with their ground state (8 atoms, 120 k-points, further k-points of its own for the field's response): 23 s on 16 vCPUs (AMD EPYC)."]}}